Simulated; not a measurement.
{"formula": "C16H8Ag2F6N2O4", "space_group": "C2/c", "property": "spin–orbit splittings at the band edges", "method": {"name": "r²SCAN with spin–orbit coupling", "program": "dft", "known_error": "In our tests on 11 semiconductors with no atom heavier than tellurium, r²SCAN's split-off energies were typically 5% under the measured ones (in Carrier and Wei, arXiv:cond-mat/0403409), while its gaps are usually too narrow, and its spin splittings have had only one test against measurement (Sakano et al., arXiv:1205.3005)."}, "notes": ["The bands, and so the gap, were made self-consistent with spin–orbit coupling, with no atom moved.", "The crystal has an inversion, which with time reversal keeps every level twofold, so no band's spins are split.", "Coordinates of k are in the reciprocal axes of the conventional cell.", "The remaining notes are on the crystal's structure and ground state.", "r²SCAN+rVV10 puts Cu's and Ag's filled d levels too high, so such a compound's gap is typically 0.6 to 1.1 eV too narrow, and can close."], "structure": {"cell": {"a": 23.949, "b": 5.821, "c": 15.426, "beta": 130.68}, "sites": [["Ag", "8f", 0.1755, 0.2029, 0.1814], ["C", "8f", 0.0102, 0.3072, 0.0587], ["C", "8f", 0.0175, 0.1085, 0.1183], ["C", "8f", 0.0424, 0.0231, 0.3994], ["C", "8f", 0.0604, 0.4192, 0.5186], ["C", "8f", 0.1121, 0.1316, 0.4765], ["C", "8f", 0.1209, 0.3257, 0.5342], ["C", "8f", 0.151, 0.4096, 0.845], ["C", "8f", 0.1967, 0.2976, 0.8174], ["O", "8f", 0.1914, 0.0861, 0.8074], ["O", "8f", 0.2341, 0.4351, 0.8105], ["N", "8f", 0.0688, 0.3897, 0.0751], ["H", "8f", 0.0371, 0.1298, 0.8546], ["H", "8f", 0.0714, 0.0293, 0.1782], ["H", "8f", 0.1585, 0.0628, 0.488], ["H", "8f", 0.1738, 0.4119, 0.592], ["F", "8f", 0.0785, 0.3612, 0.7628], ["F", "8f", 0.1577, 0.3625, 0.3549], ["F", "8f", 0.1718, 0.3251, 0.9436]], "relaxed_in": "r²SCAN+rVV10", "starting_structure": "a measured one from the Crystallography Open Database"}, "values": {"r²SCAN_gap_without_the_coupling_eV": 1.43, "r²SCAN_gap_with_the_coupling_eV": 1.39, "valence_top_at": "zone-boundary point k = (0.5, 0.5, 0)", "conduction_bottom_at": "zone-boundary point k = (0.5, 0.5, 0)", "valence_spin_splitting_meV": 0, "valence_spin_splitting_coefficient_α_eV_Å": 0, "conduction_spin_splitting_meV": 0, "conduction_spin_splitting_coefficient_α_eV_Å": 0}, "ground_state": {"method": "r²SCAN+rVV10", "program": "dft", "energy_above_hull_meV_per_atom": 271, "magnetic_order": "none"}, "notes_on_the_results": {"notes": ["Without the coupling, neither edge is a threefold level that lies clear of the other bands, so no split-off energy is given.", "The remaining notes are on the crystal's structure and ground state.", "Its volume ends 5% smaller than in the measured structure from which it began. The calculation leaves out thermal and zero-point expansion."]}, "run_times": {"this_property": ["r²SCAN single point, 2 runs (76 atoms): 9 s (12 k-points) and 22 s (54 k-points) on 16 vCPUs.", "r²SCAN single point with band energies, 2 runs (76 atoms, 12 k-points): 19 s (bands at 24 k-points) and 44 s (bands at 61 k-points) on 16 vCPUs (AMD EPYC).", "r²SCAN+SOC single point with band energies (76 atoms, 12 k-points, with a search for the band edges over many further k-points): 69 s on 16 vCPUs (AMD EPYC).", "Together these used 43 vCPU-minutes."]}}